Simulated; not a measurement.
{"formula": "NdHO", "space_group": "P4/nmm", "property": "band gap", "method": {"name": "HSE06, without phonons or spin–orbit coupling", "program": "our DFT code", "known_error": "In our tests on six semiconductors with 4f electrons in the core, HSE06's gap was narrower than the measured one, mostly an edge of absorption, by 0.35 eV on average and by up to 0.6."}, "notes": ["Real 4f levels can lie within the gap, and absorb light below it.", "The remaining notes are on the crystal's structure and ground state.", "A real form can lie above another if it is made at high pressure or temperature. DFT can also misrank two forms, as r²SCAN puts rutile above anatase, and hcp Co above bcc.", "Nd is calculated as trivalent, with its 4f electrons held in the core, so their moment and levels are left out. Its PAW file is pslibrary's, regenerated with an added f projector that was set by agreement with VASP."], "caution": "The crystal's structure or ground state is in some doubt; see the notes after the results.", "structure": {"origin_choice": 2, "cell": {"a": 7.894, "c": 5.575}, "sites": [["Nd", "2a", 0.75, 0.25, 0], ["Nd", "2c", 0.25, 0.25, 0.0538], ["Nd", "4e", 0, 0, 0.5], ["O", "8i", 0.25, 0.5147, 0.2561], ["H", "8i", 0.25, 0.0206, 0.7529]], "relaxed_in": "r²SCAN", "starting_structure": "a calculated one from the Materials Project"}, "values": {"band_gap_eV": 3.0, "gap_type": "indirect", "valence_top_at": "Z", "conduction_bottom_at": "Γ", "least_direct_gap_eV": 3.47, "least_direct_gap_at": "Z"}, "ground_state": {"method": "r²SCAN", "program": "our DFT code", "energy_above_hull_meV_per_atom": 25, "band_gap_eV": 2.35, "magnetic_order_without_4f_moments": "none"}, "notes_on_the_results": {"notes": ["The remaining notes are on the crystal's structure and ground state.", "The crystal lies 25 meV per atom above another structure of this formula, one from our own calculations in space group P-62m."]}, "run_times": {"this_property": ["Our DFT code, HSE06 single point with band energies (24 atoms, 36 k-points, bands at 2 k-points): 2.0 min on 16 vCPUs (AMD EPYC)."]}}